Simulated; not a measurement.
{"formula": "KCuHgF6", "space_group": "P312", "property": "electric field gradients and quadrupole couplings", "method": {"name": "r²SCAN", "program": "dft", "known_error": "These runs use the DFT code's usual PAW data, as the ground state did."}, "notes": ["The gradients are for atoms at rest. Vzz is the tensor's principal value of largest size. A coupling is the size of eQVzz/h, for the isotope's tabulated quadrupole moment Q (Stone, IAEA, INDC(NDS)-0833, 2021).", "Spin–orbit coupling is left out, which can move the gradients at and beside Hg. In our tests it moved some heavy elements' by next to nothing, and Bi's in Bi₂Se₃ by over half.", "We haven't compared a gradient at Hg with measurement, so the known error doesn't cover it.", "The gradients are those of the magnetic state, whose order, uneven filling of the orbitals or slight distortion can give a site a gradient or an asymmetry that the structure's symmetry forbids. Where it makes a site's atoms differ, the largest is given. An NQR line leaves out the hyperfine field of that order, which would split it.", "The remaining notes are on the crystal's structure and ground state.", "r²SCAN can choose the wrong magnetic order, or give one to a crystal that really has none."], "caution": "Some of these results are doubtful; see the notes after them.", "structure": {"cell": {"a": 5.67, "c": 5.396}, "sites": [["K", "1a", 0, 0, 0], ["Cu", "1d", "1/3", "2/3", 0.5], ["Hg", "1f", "2/3", "1/3", 0.5], ["F", "6l", 0.053, 0.3963, 0.3012]], "relaxed_in": "r²SCAN", "starting_structure": "a calculated one from the Alexandria database"}, "values": {"sites": {"K": {"Vzz_1e21_V_per_m2": -0.63, "asymmetry": 0.0, "isotope": "39K", "quadrupole_coupling_size_MHz": 0.921, "highest_NQR_line_MHz": 0.46}, "Cu": {"Vzz_1e21_V_per_m2": -0.28, "asymmetry": 0.0, "isotope": "63Cu", "quadrupole_coupling_size_MHz": 1.46, "highest_NQR_line_MHz": 0.732}, "Hg": {"Vzz_1e21_V_per_m2": 17.2, "asymmetry": 0.0, "Vzz_axis": "along c", "isotope": "201Hg", "quadrupole_coupling_size_MHz": 161, "highest_NQR_line_MHz": 80.3}, "F": {"Vzz_1e21_V_per_m2": 11.1, "asymmetry": 0.8}}}, "ground_state": {"method": "r²SCAN", "program": "dft", "energy_above_hull_meV_per_atom": 21, "magnetic_order": "ferromagnetic", "kind_of_order_is_decided_in_this_method": false}, "notes_on_the_results": {"notes": ["Where the asymmetry is near 1, Vzz's sign and axis say little.", "The remaining notes are on the crystal's structure and ground state.", "The magnetic order is undecided, since the lowest states are too close to rank with confidence.", "The gap depends on the order: in r²SCAN and on the same k-points, another state, with opposed spins and no net moment, has a gap that is 0.09 eV wider.", "Without a U, the gap in r²SCAN of a compound with moments on an open d shell can be several times too narrow."]}, "run_times": {"this_property": ["r²SCAN single point with electric field gradients (9 atoms, 324 k-points, spin-polarised): 38 s on 4 vCPUs (Intel Xeon)."]}}